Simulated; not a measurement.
{"formula": "La4As3", "space_group": "I-43d", "property": "orbital make-up of the electronic states", "method": {"name": "r²SCAN+rVV10, with Löwdin's projections of the states", "program": "our DFT code", "known_error": "In our tests on 61 crystals, our DFT code and VASP agreed within 0.05 eV on a centre and 1 point on a share nine times in ten, but another choice of orbitals often changes a share by 10 to 60% of itself, and typically moves a centre by 0.1 eV, or by 0.3 for an early metal's d and 0.7 for a metal's p."}, "notes": ["Our DFT code projects the states on free atoms' orbitals, made orthogonal by Löwdin's method, and our own script averages over energy, so counts and shares are approximate.", "A shell's centre is the mean energy of the middle 80% of its filled states, over all its element's atoms, and its marks are the means around their 10% and 90% points. Its count includes its share of the bonds, so a formally empty shell has one too.", "Energies are from the Fermi level, and states are counted down to −12 eV, or −17 for La 5d, As 4s and As 4p. A shell may have gaps between its marks, so its centre is a mean and needn't be a level. Weight in a distant band can pull a mark far out, and the centre too.", "Densities of states are of both spins, and are converged to about 5%, except beside narrow peaks and in dips. Those at the Fermi level are averaged over about 0.1 eV, so beside a steep edge they take in its tail.", "The rest of the states lies in shells that aren't named, such as most elements' outer s, or in no orbital, as between the atoms. Most metals' empty p shells aren't projected on, so their neighbours' counts and shares take in part of that weight.", "The d shell of La is wide enough to take in part of the neighbours' states, so its weight in the filled states and at the Fermi level can be too high.", "The f shell of La is empty in the free atom, so its count is mixed in from other states, and its weight in the filled states and at the Fermi level depends much on the projection."], "structure": {"cell": {"a": 9.18}, "sites": [["La", "16c", 0.0678, 0.0678, 0.0678], ["As", "12a", 0.375, 0, 0.25]], "relaxed_in": "r²SCAN+rVV10", "starting_structure": "a calculated one from the Materials Project"}, "values": {"filled_shells": {"La 5d": {"electrons_per_atom": 2.1, "centre_eV": null, "lower_mark_eV": null, "upper_mark_eV": -0.1}, "La 4f": {"electrons_per_atom": 0.2, "centre_eV": -1.9, "lower_mark_eV": -4.7, "upper_mark_eV": -0.1}, "As 4s": {"electrons_per_atom": 1.5, "centre_eV": -10.61, "lower_mark_eV": -10.8, "upper_mark_eV": -10.4}, "As 4p": {"electrons_per_atom": 3.7, "centre_eV": -2.73, "lower_mark_eV": -3.7, "upper_mark_eV": -2.0}}, "states_at_the_fermi_level_per_eV_per_atom": 1.05, "mean_states_per_eV_per_atom_in_ranges_from_the_fermi_level": {"−1.5 to 0 eV": 0.29, "−0.3 to 0 eV": 1.13, "0 to 0.3 eV": 0.84, "0 to 1.5 eV": 0.94}, "shares_at_the_fermi_level_percent": {"La 5d": 79, "La 4f": 9, "As 4p": 7, "the rest": 5}, "states_at_the_fermi_level_per_eV_per_atom_of_its_element": {"La 5d": 1.46, "La 4f": 0.16, "As 4s": 0.01, "As 4p": 0.17}}, "ground_state": {"method": "r²SCAN+rVV10", "program": "our DFT code", "energy_above_hull_meV_per_atom": 21, "magnetic_order": "none"}, "notes_on_the_results": {"notes": ["Part of La 5d lies far down, among the s bands, which pull its lower mark down to −7.2 eV, and can pull its centre too, which comes out at −2.23 eV, so neither is given as a value.", "Within 1.5 eV of the Fermi level the density of states, per eV and atom and averaged over about 0.1 eV, is highest (1.77) at the upper end of that range. Unaveraged, it is under 0.002, as in a gap or a very light band, from about −1.43 to −0.73 eV."]}, "run_times": {"this_property": ["Our DFT code, r²SCAN+rVV10 single point with density of states (14 atoms, 6×6×6 k-mesh, 10×10×10 k-mesh for the density of states): 45 s on 16 vCPUs (AMD EPYC)."]}}